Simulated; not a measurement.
{"solid": "Ni3Al4", "about": "A crystal that was tested as a rival to conductors in their atomic layer deposition. It may be unstable, or no solid at these temperatures. It was relaxed from a database's structure, with no shaking. No other forms were searched, so this needn't be the lowest or the usual one.", "method": "Plane-wave PAW DFT, with no Hubbard U or spin–orbit coupling. rev-vdW-DF2 made the structures, and the other functionals are single points on those. Each energy had a search for lower electronic states, and is extrapolated to no smearing. optB88-vdW is close kin to rev-vdW-DF2, so their agreement shows little, and RPBE has no dispersion, which leaves layered and molecular crystals strained or unbound. Every functional's thermal terms come from rev-vdW-DF2's harmonic phonons (by phonopy), at a fixed volume, with no electronic, magnetic or configurational entropy. Melting, sublimation and other changes of phase are ignored.", "lab_check": "Against 26 measured enthalpies of formation of silicides and aluminides, the mean absolute error was 0.032 eV an atom (5.9% of the mean size) in rev-vdW-DF2, 0.046 (8.6%) in r²SCAN+rVV10, 0.049 (9.1%) in optB88-vdW and 0.026 (4.8%) in RPBE. In rev-vdW-DF2, 226 differences between them of over 0.1 eV an atom (0.29 on average) were 15% off, and 100% had the right sign. So rev-vdW-DF2 met our pass mark (0.07 eV an atom and 15%, with differences under 50% off and 85% right in sign). Other solids weren't checked.", "formation_in_eV_an_atom": {"from": "solid Ni and solid Al", "static_energy": {"rev-vdW-DF2": -0.635, "r²SCAN+rVV10": -0.644, "optB88-vdW": -0.647, "RPBE": -0.609}, "agreement_on_that": "The methods agree on the sign, and range over 0.04 eV an atom, or 6% of their mean.", "enthalpy_at_298_K": {"rev-vdW-DF2": -0.632, "r²SCAN+rVV10": -0.641, "optB88-vdW": -0.644, "RPBE": -0.606}, "free_energy_at_200_°C": {"rev-vdW-DF2": -0.616, "r²SCAN+rVV10": -0.625, "optB88-vdW": -0.628, "RPBE": -0.59}, "free_energy_at_300_°C": {"rev-vdW-DF2": -0.612, "r²SCAN+rVV10": -0.621, "optB88-vdW": -0.624, "RPBE": -0.587}, "free_energy_at_400_°C": {"rev-vdW-DF2": -0.608, "r²SCAN+rVV10": -0.617, "optB88-vdW": -0.621, "RPBE": -0.583}}, "in_rev-vdW-DF2": {"space_group": "Ia-3d (230)", "volume_in_Å³_an_atom": 13.14, "shortest_distances_in_Å": {"Al–Al": 2.646, "Al–Ni": 2.442, "Ni–Ni": 2.779}, "structure": {"cell": {"a_Å": 9.852, "b_Å": 9.852, "c_Å": 9.852, "alpha": 109.471, "beta": 109.471, "gamma": 109.471}, "fractional_positions": "Al 0.0000 0.0000 0.0000; Al 0.0000 0.0000 0.5000; Al 0.5000 0.0000 0.0000; Al 0.0000 0.5000 0.0000; Al 0.5000 0.0000 0.5000; Al 0.5000 0.5000 0.0000; Al 0.0000 0.5000 0.5000; Al 0.5000 0.5000 0.5000; Al 0.0087 0.2500 0.2587; Al 0.0087 0.2587 0.7500; Al 0.4913 0.2413 0.2500; Al 0.2500 0.4913 0.2413; Al 0.7500 0.0087 0.2587; Al 0.2587 0.7500 0.0087; Al 0.7500 0.2413 0.4913; Al 0.2413 0.4913 0.7500; Al 0.2500 0.2587 0.0087; Al 0.2587 0.0087 0.2500; Al 0.4913 0.7500 0.2413; Al 0.2413 0.2500 0.4913; Al 0.9913 0.7500 0.7413; Al 0.9913 0.7413 0.2500; Al 0.5087 0.7587 0.7500; Al 0.7500 0.5087 0.7587; Al 0.2500 0.9913 0.7413; Al 0.7413 0.2500 0.9913; Al 0.2500 0.7587 0.5087; Al 0.7587 0.5087 0.2500; Al 0.7500 0.7413 0.9913; Al 0.7413 0.9913 0.7500; Al 0.5087 0.2500 0.7587; Al 0.7587 0.7500 0.5087; Ni 0.7561 0.2500 0.7439; Ni 0.4939 0.7439 0.4879; Ni 0.0061 0.4939 0.2500; Ni 0.2500 0.0061 0.4939; Ni 0.0121 0.7561 0.0061; Ni 0.0061 0.0121 0.7561; Ni 0.7439 0.4879 0.4939; Ni 0.4879 0.4939 0.7439; Ni 0.7561 0.0061 0.0121; Ni 0.7439 0.7561 0.2500; Ni 0.2500 0.7439 0.7561; Ni 0.4939 0.2500 0.0061; Ni 0.2439 0.7500 0.2561; Ni 0.5061 0.2561 0.5121; Ni 0.9939 0.5061 0.7500; Ni 0.7500 0.9939 0.5061; Ni 0.9879 0.2439 0.9939; Ni 0.9939 0.9879 0.2439; Ni 0.2561 0.5121 0.5061; Ni 0.5121 0.5061 0.2561; Ni 0.2439 0.9939 0.9879; Ni 0.2561 0.2439 0.7500; Ni 0.7500 0.2561 0.2439; Ni 0.5061 0.7500 0.9939"}, "phonons": {"atoms_in_the_supercell": 56, "highest_in_cm⁻¹_with_no_LO–TO_splitting": 402, "zero_point_energy_in_eV_an_atom": 0.045, "entropy_at_298_K_in_J/K_a_mole_of_formula_units": 171.1}}, "run_times": ["rev-vdW-DF2 relaxation of a crystal (56 atoms): 14 s on 16 vCPUs (AMD EPYC).", "rev-vdW-DF2 single point, with a search for lower electronic states (56 atoms): 61 s on 16 vCPUs (AMD EPYC).", "r²SCAN+rVV10 single point, with a search for lower electronic states (56 atoms): 134 s on 16 vCPUs (AMD EPYC).", "optB88-vdW single point, with a search for lower electronic states (56 atoms): 67 s on 16 vCPUs (AMD EPYC).", "RPBE single point, with a search for lower electronic states (56 atoms): 51 s on 16 vCPUs (AMD EPYC).", "rev-vdW-DF2 forces for phonopy's finite displacements, in the DFT code (56 atoms): 98 s on 16 vCPUs (AMD EPYC)."]}